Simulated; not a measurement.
{"formula": "Sc3PS2", "space_group": "P-3m1", "property": "orbital make-up of the electronic states", "method": {"name": "r²SCAN, with Löwdin's projections of the states", "program": "our DFT code", "known_error": "In our tests on 61 crystals, our DFT code and VASP agreed within 0.05 eV on a centre and 1 point on a share nine times in ten, but another choice of orbitals often changes a share by 10 to 60% of itself, and typically moves a centre by 0.1 eV, or by 0.3 for an early metal's d and 0.7 for a metal's p."}, "notes": ["Our DFT code projects the states on free atoms' orbitals, made orthogonal by Löwdin's method, and our own script averages over energy, so counts and shares are approximate.", "A shell's centre is the mean energy of the middle 80% of its filled states, over all its element's atoms, and its marks are the means around their 10% and 90% points. Its count includes its share of the bonds, so a formally empty shell has one too.", "Energies are from the Fermi level, and states are counted down to −17 eV. A shell may have gaps between its marks, so its centre is a mean and needn't be a level. Weight in a distant band can pull a mark far out, and the centre too.", "Densities of states are of both spins, and are converged to about 5%, except beside narrow peaks and in dips. Those at the Fermi level are averaged over about 0.1 eV, so beside a steep edge they take in its tail.", "The rest of the states lies in shells that aren't named, such as most elements' outer s, or in no orbital, as between the atoms. Most metals' empty p shells aren't projected on, so their neighbours' counts and shares take in part of that weight.", "The d shell of Sc is wide enough to take in part of the neighbours' states, so its weight in the filled states and at the Fermi level can be too high."], "caution": "The crystal's structure or ground state is in some doubt; see the notes after the results.", "structure": {"cell": {"a": 3.711, "c": 9.098}, "sites": [["Sc", "1a", 0, 0, 0], ["Sc", "2d", "1/3", "2/3", 0.3386], ["P", "1b", 0, 0, 0.5], ["S", "2d", "1/3", "2/3", 0.8355]], "relaxed_in": "r²SCAN", "starting_structure": "a calculated one from the Open Quantum Materials Database"}, "values": {"filled_shells": {"Sc 3d": {"electrons_per_atom": 1.9, "centre_eV": -3.6, "lower_mark_eV": null, "upper_mark_eV": -0.3}, "P 3p": {"electrons_per_atom": 4.1, "centre_eV": -3.57, "lower_mark_eV": -5.3, "upper_mark_eV": -2.5}, "S 3p": {"electrons_per_atom": 4.8, "centre_eV": -5.51, "lower_mark_eV": -6.8, "upper_mark_eV": -4.2}}, "states_at_the_fermi_level_per_eV_per_atom": 0.44, "mean_states_per_eV_per_atom_in_ranges_from_the_fermi_level": {"−1.5 to 0 eV": 0.21, "−0.3 to 0 eV": 0.38, "0 to 0.3 eV": 0.49, "0 to 1.5 eV": 0.83}, "shares_at_the_fermi_level_percent": {"Sc 3d": 85, "S 3p": 5, "P 3p": 3, "the rest": 7}, "states_at_the_fermi_level_per_eV_per_atom_of_its_element": {"Sc 3d": 0.75, "P 3p": 0.075, "S 3p": 0.065}}, "ground_state": {"method": "r²SCAN", "program": "our DFT code", "energy_above_hull_meV_per_atom": 14, "magnetic_order": "none"}, "notes_on_the_results": {"notes": ["Part of Sc 3d lies far down, among the s bands, which pull its lower mark down to −9.3 eV, so that isn't given as a value.", "Within 1.5 eV of the Fermi level the density of states, per eV and atom and averaged over about 0.1 eV, is highest (1.41) at the upper end of that range. Within 1.5 eV of the Fermi level it is lowest (0.063) at the lower end of that range.", "The remaining notes are on the crystal's structure and ground state.", "The crystal lies 14 meV per atom above another structure of this formula, one from Alexandria in space group Immm."]}, "run_times": {"this_property": ["Our DFT code, r²SCAN single point with density of states (6 atoms, 484 k-points, 3,200-point k-mesh for the density of states): 7 s on 16 vCPUs (AMD EPYC)."]}}